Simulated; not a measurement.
{"material": "3 layers of MoS₂, stacked as AbA BcB CaC, with added electrons or holes", "series": ["3 layers of MoS₂, stacked as AbA BcB CaC: the density of added electrons changes"], "method": "Plane-wave PAW DFT in VASP, for free-standing layers, in r²SCAN+rVV10, rev-vdW-DF2, rev-vdW-DF2 with spin–orbit coupling and LDA at 380 eV and 27×27 k-points. Each method's structures were relaxed with no field or carriers, and their atoms are held, so only the electrons respond. Electrons are added, or for a negative density taken away, with Fermi–Dirac fillings at 300 K and a truncated Coulomb interaction. So their field is the same on both sides, as between two distant, equal gates. A point is null where that field would pull the electrons out into the vacuum. Energies are the electrons' free energies. There is no magnetism, and spin–orbit coupling only where it's named, though it can decide which valleys the carriers fill. VASP's BRMIX warning comes at the first mixing, since the runs start from neutral atoms. With added electrons, the band edge is also sought between the k-points, every 0.02 Å⁻¹ along the lines of symmetry. Each layer's type of structure is assumed, and it may never have been made in that form. The FFT grids are set by hand, so that compared runs share them, and VASP warns wherever one is under its accurate size.", "definitions": "A stacking's letters are its planes' sites from the bottom, with capitals for the anions and a space between layers. The potential's step is the electrostatic potential in the vacuum above less that below, and so is positive where the dipole points up. With carriers, each side's sloping potential is carried on to the plane midway between the outermost atoms. Each list runs over the stated points.", "known_errors": ["Against measurements, r²SCAN+rVV10's mean absolute error, as a share of their mean, is 38% for the steps of MoS₂'s and WSe₂'s bilayers with up to 5×10¹² carriers/cm² (Deb et al., arXiv:2206.12215; 9 values, mostly too high; 82% in changes between like cases, with 8 of 13 the right way; mark missed). The marks are our own, and were set beforehand. In rev-vdW-DF2 with spin–orbit coupling the error is 52%, with 13 of those changes the right way. Those devices had one gate, where this calculation has two, and their authors warn that the probe underestimates the step under a gate.", "With the atoms held, the lattice's own response is missing."], "added_electrons_1e13_per_cm2": [-3, -1, -0.3, 0, 0.3, 1, 3], "stack": {"potential's_step_mV": {"r²SCAN+rVV10": [-54.2, -88.3, -103.4, -110.3, -74.5, -39.9, -20.0], "rev-vdW-DF2": [-70.0, -105.0, -119.7, -126.3, -112.8, -85.7, -36.3], "rev-vdW-DF2 with spin–orbit coupling": [-70.0, -104.9, -119.6, -126.2, -112.6, -85.3, -35.4], "LDA": [-110.3, -147.1, -161.6, -168.1, -155.9, -130.1, -74.3]}, "carriers'_share_on_each_layer_from_the_bottom": {"r²SCAN+rVV10": [[0.2, 0.51, 0.3], [0.17, 0.55, 0.28], [0.16, 0.56, 0.28], null, [0.7, 0.24, 0.07], [0.56, 0.24, 0.2], [0.49, 0.18, 0.33]], "rev-vdW-DF2": [[0.18, 0.52, 0.29], [0.16, 0.56, 0.28], [0.15, 0.57, 0.28], null, [0.42, 0.43, 0.15], [0.41, 0.42, 0.17], [0.4, 0.38, 0.22]], "rev-vdW-DF2 with spin–orbit coupling": [[0.18, 0.52, 0.29], [0.16, 0.56, 0.28], [0.15, 0.57, 0.28], null, [0.42, 0.43, 0.15], [0.41, 0.42, 0.17], [0.4, 0.38, 0.22]], "LDA": [[0.16, 0.54, 0.3], [0.15, 0.56, 0.29], [0.14, 0.57, 0.29], null, [0.43, 0.43, 0.15], [0.42, 0.42, 0.16], [0.41, 0.4, 0.19]]}, "Fermi_level_over_the_carriers'_band_edge_meV": {"r²SCAN+rVV10": [-84.0, -17.0, 25.0, null, -40.0, -10.0, 24.0], "rev-vdW-DF2": [-82.0, -16.0, 26.0, null, -73.0, -40.0, -7.0], "rev-vdW-DF2 with spin–orbit coupling": [-83.0, -16.0, 26.0, null, -58.0, -24.0, 12.0], "LDA": [-92.0, -20.0, 23.0, null, -70.0, -36.0, -2.0]}}, "r²SCAN+rVV10_structure_of_the_stack": {"cell_A": [[2.7463, -1.5856, 0.0], [2.7463, 1.5856, 0.0], [0.0, 0.0, 30.0]], "fractional_positions": {"S": "0.0000 0.0000 0.2407; 0.0000 0.0000 0.3446; 0.3333 0.3333 0.4481; 0.3333 0.3333 0.5519; 0.6667 0.6667 0.6554; 0.6667 0.6667 0.7593", "Mo": "0.3333 0.3333 0.2927; 0.6667 0.6667 0.5000; 0.0000 0.0000 0.7073"}}, "run_times": ["r²SCAN+rVV10 relaxation in VASP, 2 runs (3 atoms): 91 to 117 s each on 8 vCPUs (AMD EPYC).", "r²SCAN+rVV10 relaxation in VASP (9 atoms): 303 s on 16 vCPUs (AMD EPYC).", "r²SCAN+rVV10 single point with carriers in VASP, 4 runs (9 atoms): 200 to 334 s each on 32 vCPUs (AMD EPYC, Intel Xeon).", "r²SCAN+rVV10 single point and bands with carriers in VASP, 3 runs (9 atoms): 338 to 391 s each on 32 vCPUs (AMD EPYC, Intel Xeon).", "rev-vdW-DF2 relaxation in VASP, 2 runs (3 to 9 atoms): 71 to 338 s each on 8 vCPUs (AMD EPYC).", "rev-vdW-DF2 single point with carriers in VASP, 4 runs (9 atoms): 67 to 184 s each on 32 vCPUs (AMD EPYC).", "rev-vdW-DF2 single point and bands with carriers in VASP, 3 runs (9 atoms): 155 to 162 s each on 32 vCPUs (AMD EPYC, Intel Xeon).", "rev-vdW-DF2 single point with carriers and spin–orbit coupling in VASP, 4 runs (9 atoms): 438 to 957 s each on 32 vCPUs (AMD EPYC, Intel Xeon).", "rev-vdW-DF2 single point and bands with carriers and spin–orbit coupling in VASP, 3 runs (9 atoms): 763 to 1,396 s each on 32 vCPUs (AMD EPYC, Intel Xeon).", "LDA relaxation in VASP, 2 runs (3 to 9 atoms): 29 to 318 s each on 8 vCPUs (AMD EPYC).", "LDA single point with carriers in VASP, 4 runs (9 atoms): 78 to 118 s each on 32 vCPUs (AMD EPYC).", "LDA single point and bands with carriers in VASP, 3 runs (9 atoms): 152 to 210 s each on 32 vCPUs (AMD EPYC, Intel Xeon)."]}